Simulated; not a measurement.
{"material": "amorphous SiO₂/largely crystalline HfO₂ with an oxide layer of 75% Y and 25% Ta", "family": "dipole layers between amorphous silica and largely crystalline hafnia", "design": {"dopant": "Y", "codopant": "Ta", "share": 25}, "added_cations_1e14_per_cm2": {"Ta": 1.81, "Y": 5.44}, "method": "Learned potentials made this structure. NEP89 quenched the two films, and PET-MAD relaxed them, and then, with every mass set to 25 u, melted the middle of the stack at 5000 K, held it at 3200 K for 4.5 ps, cooled it to 1400 K in 9 ps and then to 100 K, and relaxed it. r²SCAN at 500 eV (PAW, Γ point, dipole correction) then relaxed it for up to 12 steps, towards 0.12 eV/Å. Atoms tagged 0 stayed where the potentials put them, and those tagged 2 moved as one body. The undoped stacks' and crystalline oxides' values were calculated beforehand in the DFT code, with the same PAW files. A threshold shift is the vacuum step of a blank, which is the same stack with a layer of HfO₂, less this stack's.", "check_against_measurements": "This method missed its check: for six elements, differences between mean shifts were 0.32 V off, where 0.25 was allowed and predicting no change gives 0.44. That supports a large change's direction, and not its size. The other quantities are unchecked. Measured with Y alone, in other stacks: −0.14 V for 0.1 nm of its oxide, and −0.22 V for 0.7 nm (Zheng et al., IEEE Transactions on Electron Devices, 2022).", "limits": "There is no silicon channel, gate metal or fixed charge, and the layer was put at the interface by hand. The potentials have no explicit long-range electrostatics. PET-MAD's energies favour large dipoles more than r²SCAN's do, so it probably exaggerates differences between layers. The slab's free faces can set its gap. The melt's height is fixed by an assumed volume for each oxide, which the added thickness mostly repeats.", "note": "This is one small glass. Its step scatters from glass to glass by 0.6 to 1.2 V, depending on the layer, so only the mean of many is a prediction. A state's shares are as the DFT code divides it among the atoms, and another division would give other shares.", "zero_of_the_shifts": "The blank only adds HfO₂ to HfO₂, which should shift nothing, yet its vacuum step lies 0.26 ± 0.05 V from that of the stack with no layer, for an unknown cause. So the zero of these shifts is unsure by about that much, and those from the blank were mostly more negative than the measured ones. This layer's mean shift is negative from the blank and positive from the stack with no layer, so the calculation doesn't show which way it moves a threshold.", "threshold_shift_of_all_cells_V": {"mean": -0.205, "standard_error": 0.072, "cells": 128, "mean_from_the_stack_with_no_layer": 0.06}, "r2SCAN": {"vacuum_step_hafnia_less_silica_eV": -1.879, "slab_gap_eV": 3.486, "highest_filled_state_shares": {"O": 0.95, "Si": 0.02, "Hf": 0.0, "Y": 0.02, "Ta": 0.0}, "lowest_empty_state_shares": {"O": 0.44, "Si": 0.0, "Hf": 0.53, "Y": 0.02, "Ta": 0.01}, "threshold_shift_V": 0.024, "largest_force_left_eV_per_angstrom": 0.112, "dopants": {"Ta": {"effective_coordination_number": 4.21, "oxygen_bond_angstrom": 1.909, "share_of_its_oxygens_on_Si": 0.1, "share_of_its_oxygens_on_Hf": 0.6}, "Y": {"effective_coordination_number": 5.09, "oxygen_bond_angstrom": 2.251, "share_of_its_oxygens_on_Si": 0.37, "share_of_its_oxygens_on_Hf": 0.52}}, "Si_O_Si_bridges": 41, "oxygens_on_one_Si": 14, "O_O_bonds": 0}, "structure_from_the_learned_potentials": {"cell_angstrom": [10.5, 10.5, 29.0], "elements": "O O O O O O O O O O Si O O Si O Si O Si Si Si O O Si O Si Si O O O O O O O O O Si Si Si Si O O O O Si Si Si Si O O O O O O Si O Si Si Si O Si Si O O O Si O O O O O O O Hf O O Hf O O O Hf Hf O Hf O Hf Hf Hf Hf O Hf O O Hf O O O Hf Hf Hf O O O O O O O O O O O O Hf Hf O Hf Hf O O O Hf O O Hf O O O O O Hf O O O O O O Hf O O Hf O O O O Hf O O Y O O O O Y O Y O Ta O Ta O O Y Y Y O O O", "tags": "0000001010011001100101110011100000010111111100110101001010111010101111111112112222111122112121221122222111122212112212111111212121221221221122221111111111111111111111", "positions_angstrom": [[5.554, 1.892, 6.071], [6.562, 4.452, 5.563], [10.26, 9.547, 7.509], [0.335, 1.472, 8.627], [4.855, 10.169, 7.436], [3.696, 0.195, 5.095], [9.386, 2.817, 11.599], [0.95, 10.071, 5.182], [8.375, 8.96, 11.01], [6.982, 8.707, 7.537], [5.445, 3.518, 6.365], [2.28, 4.499, 18.098], [4.79, 1.94, 11.157], [2.313, 3.588, 5.999], [0.058, 5.784, 7.774], [3.527, 7.401, 9.599], [0.396, 4.411, 12.858], [0.138, 5.9, 6.16], [1.889, 1.726, 8.231], [3.385, 9.592, 11.982], [4.656, 7.613, 8.341], [2.075, 7.091, 8.939], [1.703, 3.122, 19.018], [8.16, 3.825, 9.348], [2.177, 0.62, 5.555], [10.296, 10.442, 8.837], [6.723, 0.961, 18.234], [2.68, 0.565, 11.773], [6.928, 3.262, 11.537], [8.821, 9.131, 5.478], [3.919, 3.954, 5.908], [5.776, 3.847, 7.955], [0.394, 7.495, 5.81], [2.238, 0.575, 7.164], [6.264, 9.827, 5.295], [6.185, 1.902, 11.963], [7.304, 8.705, 5.923], [3.186, 1.913, 11.035], [0.706, 6.224, 9.199], [8.617, 5.356, 11.546], [8.666, 0.255, 9.142], [6.317, 5.466, 10.028], [2.503, 8.972, 13.185], [1.644, 4.656, 11.748], [7.601, 5.665, 6.006], [6.919, 4.729, 8.759], [7.601, 10.185, 10.178], [4.758, 9.882, 12.821], [7.612, 5.646, 7.628], [2.354, 5.87, 12.467], [9.173, 5.46, 5.559], [5.841, 7.422, 11.704], [2.057, 3.175, 7.547], [10.387, 9.056, 5.966], [0.265, 9.629, 10.187], [5.102, 0.3, 5.951], [5.365, 5.963, 11.28], [5.566, 8.991, 8.301], [1.018, 5.024, 10.261], [9.945, 8.367, 10.903], [8.308, 3.88, 10.958], [7.103, 7.134, 5.468], [3.958, 6.106, 10.431], [1.957, 2.213, 5.133], [9.762, 3.233, 13.132], [1.336, 4.87, 5.649], [3.442, 8.745, 10.565], [6.152, 9.632, 9.685], [10.482, 7.863, 17.477], [10.065, 7.198, 9.813], [2.876, 1.694, 9.471], [7.119, 0.596, 11.467], [1.071, 9.645, 17.182], [8.778, 9.613, 19.778], [2.556, 5.682, 15.8], [1.311, 7.142, 22.373], [5.57, 5.904, 16.017], [8.519, 2.072, 20.246], [8.31, 5.776, 23.848], [10.061, 4.477, 23.477], [4.813, 1.893, 22.376], [4.813, 5.773, 23.845], [10.274, 1.965, 15.995], [1.412, 0.695, 15.832], [6.925, 9.651, 19.081], [0.711, 5.655, 16.755], [6.559, 9.725, 23.475], [6.563, 4.48, 23.475], [10.243, 2.006, 14.009], [4.226, 8.44, 17.908], [6.559, 8.253, 22.083], [10.209, 5.682, 18.698], [1.31, 1.891, 22.377], [5.185, 4.707, 18.605], [1.309, 8.582, 23.898], [8.308, 0.524, 23.852], [10.049, 0.763, 19.606], [10.118, 7.844, 19.434], [10.058, 9.727, 23.476], [3.062, 3.002, 22.091], [10.061, 3.003, 22.089], [8.308, 8.582, 23.895], [4.814, 3.333, 23.902], [2.925, 9.983, 17.976], [7.566, 9.44, 17.2], [4.662, 6.746, 20.314], [0.158, 3.868, 16.286], [4.807, 0.524, 23.847], [10.061, 8.252, 22.085], [3.06, 8.254, 22.085], [4.74, 1.836, 20.292], [8.31, 7.141, 22.37], [3.275, 0.61, 19.715], [3.226, 6.784, 18.077], [4.81, 7.141, 22.371], [3.062, 4.477, 23.478], [1.381, 1.557, 20.29], [1.311, 5.772, 23.846], [7.779, 4.517, 19.564], [6.477, 6.106, 19.679], [4.877, 8.678, 16.092], [1.363, 7.05, 20.262], [9.21, 6.122, 13.308], [4.535, 3.549, 15.792], [8.311, 3.334, 23.902], [8.271, 7.083, 20.213], [10.058, 5.724, 21.89], [6.263, 7.66, 18.352], [8.311, 1.89, 22.377], [4.884, 9.658, 19.481], [1.31, 3.331, 23.905], [3.053, 0.475, 21.891], [1.505, 4.164, 20.32], [3.061, 5.726, 21.891], [10.056, 0.475, 21.892], [2.829, 5.777, 19.796], [4.81, 8.581, 23.899], [6.558, 0.475, 21.891], [9.741, 4.293, 20.016], [2.827, 2.114, 18.449], [1.308, 0.522, 23.85], [6.562, 5.725, 21.888], [6.563, 3.004, 22.088], [3.059, 9.728, 23.476], [10.043, 0.559, 17.579], [8.181, 1.892, 15.933], [6.457, 2.741, 19.376], [2.144, 8.595, 15.851], [0.784, 9.571, 19.355], [7.162, 9.719, 14.757], [8.59, 4.152, 13.893], [6.186, 4.049, 14.18], [0.061, 2.894, 18.732], [6.726, 8.952, 12.74], [6.079, 1.986, 13.55], [6.915, 0.518, 16.135], [5.142, 0.866, 15.936], [4.132, 4.979, 16.779], [10.459, 6.38, 14.993], [10.236, 7.746, 12.38], [6.86, 7.756, 15.954], [3.436, 10.225, 14.999], [1.88, 7.135, 14.087], [2.446, 3.238, 11.602], [7.643, 7.054, 14.007], [5.274, 5.028, 12.587]]}, "structure_after_r2SCAN": {"cell_angstrom": [10.5, 10.5, 29.0], "elements": "O O O O O O O O O O Si O O Si O Si O Si Si Si O O Si O Si Si O O O O O O O O O Si Si Si Si O O O O Si Si Si Si O O O O O O Si O Si Si Si O Si Si O O O Si O O O O O O O Hf O O Hf O O O Hf Hf O Hf O Hf Hf Hf Hf O Hf O O Hf O O O Hf Hf Hf O O O O O O O O O O O O Hf Hf O Hf Hf O O O Hf O O Hf O O O O O Hf O O O O O O Hf O O Hf O O O O Hf O O Y O O O O Y O Y O Ta O Ta O O Y Y Y O O O", "tags": "0000001010011001100101110011100000010111111100110101001010111010101111111112112222111122112121221122222111122212112212111111212121221221221122221111111111111111111111", "positions_angstrom": [[5.554, 1.892, 6.071], [6.562, 4.452, 5.563], [10.26, 9.547, 7.509], [0.335, 1.472, 8.627], [4.855, 10.169, 7.436], [3.696, 0.195, 5.095], [9.45, 2.678, 11.479], [0.95, 10.071, 5.182], [8.385, 8.881, 10.939], [6.982, 8.707, 7.537], [5.445, 3.518, 6.365], [2.433, 4.191, 17.859], [4.897, 1.873, 11.012], [2.313, 3.588, 5.999], [0.058, 5.784, 7.774], [3.537, 7.359, 9.563], [0.501, 4.225, 12.749], [0.138, 5.9, 6.16], [1.889, 1.726, 8.231], [3.454, 9.536, 11.946], [4.656, 7.613, 8.341], [2.082, 7.074, 8.913], [1.87, 2.792, 18.775], [8.105, 3.725, 9.302], [2.177, 0.62, 5.555], [10.296, 10.442, 8.837], [7.006, 0.492, 18.19], [2.794, 0.527, 11.752], [7.01, 3.202, 11.606], [8.821, 9.131, 5.478], [3.919, 3.954, 5.908], [5.776, 3.847, 7.955], [0.394, 7.495, 5.81], [2.238, 0.575, 7.164], [6.264, 9.827, 5.295], [6.229, 1.809, 11.913], [7.304, 8.705, 5.923], [3.289, 1.848, 10.963], [0.732, 6.193, 9.176], [8.752, 5.233, 11.432], [8.668, 0.243, 9.123], [6.379, 5.477, 10.047], [2.584, 8.911, 13.153], [1.704, 4.554, 11.628], [7.601, 5.665, 6.006], [6.919, 4.729, 8.759], [7.621, 10.136, 10.146], [4.84, 9.823, 12.775], [7.612, 5.646, 7.628], [2.365, 5.809, 12.318], [9.173, 5.46, 5.559], [5.723, 7.351, 11.751], [2.057, 3.175, 7.547], [10.387, 9.056, 5.966], [0.272, 9.623, 10.182], [5.102, 0.3, 5.951], [5.328, 5.894, 11.244], [5.566, 8.991, 8.301], [1.046, 4.939, 10.17], [9.973, 8.339, 10.866], [8.369, 3.763, 10.892], [7.103, 7.134, 5.468], [3.969, 6.022, 10.327], [1.957, 2.213, 5.133], [9.852, 3.064, 13.019], [1.336, 4.87, 5.649], [3.462, 8.691, 10.541], [6.154, 9.6, 9.696], [10.702, 7.541, 17.256], [10.1, 7.165, 9.793], [2.915, 1.612, 9.426], [7.192, 0.536, 11.448], [1.229, 9.359, 16.974], [8.969, 9.258, 19.588], [2.725, 5.427, 15.592], [1.47, 6.767, 22.118], [5.736, 5.533, 15.79], [8.73, 1.779, 20.004], [8.469, 5.402, 23.593], [10.22, 4.102, 23.222], [4.972, 1.518, 22.121], [4.972, 5.399, 23.59], [10.439, 1.716, 15.835], [1.56, 0.415, 15.628], [7.072, 9.117, 18.947], [0.88, 5.388, 16.546], [6.718, 9.351, 23.22], [6.722, 4.106, 23.22], [10.307, 1.794, 13.86], [4.275, 8.183, 17.491], [6.718, 7.879, 21.828], [10.332, 5.353, 18.469], [1.469, 1.517, 22.122], [5.332, 4.316, 18.362], [1.468, 8.207, 23.643], [8.468, 0.149, 23.597], [10.183, 0.399, 19.359], [10.277, 7.505, 19.199], [10.218, 9.353, 23.221], [3.22, 2.628, 21.836], [10.22, 2.629, 21.834], [8.466, 8.208, 23.64], [4.973, 2.959, 23.647], [3.072, 9.798, 17.725], [7.783, 9.001, 17.09], [4.829, 6.34, 20.1], [0.32, 3.631, 16.025], [4.966, 0.149, 23.592], [10.22, 7.878, 21.83], [3.22, 7.88, 21.83], [4.937, 1.48, 20.059], [8.469, 6.767, 22.115], [3.458, 0.287, 19.474], [3.429, 6.465, 17.866], [4.969, 6.767, 22.116], [3.221, 4.102, 23.223], [1.531, 1.221, 20.02], [1.47, 5.398, 23.591], [7.946, 4.17, 19.298], [6.594, 5.723, 19.389], [5.125, 8.422, 15.75], [1.525, 6.708, 20.014], [9.384, 5.984, 13.172], [4.564, 3.22, 15.545], [8.47, 2.96, 23.647], [8.348, 6.804, 19.92], [10.217, 5.35, 21.635], [6.308, 7.252, 18.074], [8.47, 1.516, 22.122], [4.996, 9.28, 19.17], [1.469, 2.956, 23.65], [3.212, 0.101, 21.636], [1.645, 3.818, 20.075], [3.22, 5.352, 21.636], [10.215, 0.1, 21.637], [2.997, 5.444, 19.546], [4.969, 8.207, 23.644], [6.717, 0.101, 21.636], [9.902, 3.907, 19.744], [3.066, 1.853, 18.257], [1.466, 0.148, 23.595], [6.721, 5.351, 21.633], [6.722, 2.629, 21.833], [3.218, 9.354, 23.221], [10.166, 0.21, 17.35], [8.357, 1.647, 15.912], [6.644, 2.368, 19.125], [2.553, 8.327, 15.833], [0.96, 9.234, 19.103], [7.456, 9.496, 14.663], [8.713, 3.998, 13.789], [6.304, 3.945, 13.99], [0.247, 2.552, 18.407], [6.795, 8.825, 12.68], [6.027, 1.856, 13.485], [7.192, 0.187, 16.122], [5.429, 0.581, 15.957], [4.258, 4.639, 16.556], [10.663, 6.213, 14.826], [10.276, 7.708, 12.327], [7.026, 7.42, 15.772], [3.676, 10.155, 14.876], [2.104, 6.997, 13.995], [2.575, 3.188, 11.506], [7.757, 6.825, 13.817], [5.212, 4.906, 12.499]]}, "run_times": ["melt and quench of 2 cells with the learned potential PET-MAD, 64 runs (166 atoms): 3,038 to 5,411 s each on 4 vCPUs (AMD EPYC).", "r²SCAN relaxation, 128 runs (166 atoms): 117 to 782 s each on 16 vCPUs (AMD EPYC, Intel Xeon).", "HSE06 single point, 4 runs (166 atoms): 373 to 841 s each on 16 vCPUs (AMD EPYC, Intel Xeon)."]}